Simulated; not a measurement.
{"formula": "AgAsO3", "space_group": "R-3", "property": "Seebeck coefficient against doping and temperature", "of": {"carriers": "electrons"}, "method": {"name": "Boltzmann equation at a constant relaxation time, on HSE06's bands with spin–orbit coupling, as our own script fitted them to its levels and r²SCAN's", "program": "The DFT code and BoltzTraP2 26.3.1", "known_error": "In our tests on 16 doped crystals with gaps under 1 eV in r²SCAN, it missed 66 measured coefficients by 20 μV/K in the median, and nine in ten by under 70."}, "notes": ["BoltzTraP2 interpolated the bands from 318 k-points that symmetry leaves distinct, and misses further points near the edges by about 1 meV.", "Each mass is that of one parabolic band with as many electrons and the same conductivity or Seebeck coefficient.", "The values without an axis are for grains of all orientations side by side.", "While one sign of carrier conducts, the coefficient depends on how the relaxation time changes with energy, and not on its length. The second set of values has scattering in proportion to the density of states, which in doped crystals missed measurements by more, nearly always falling short, and sometimes had the wrong sign.", "The highest power factor is sought among the dopings of 10¹⁷ to 10²¹ per cm³ that give the coefficient the carriers' own sign, and leave the Fermi level within 0.5 eV of the gap.", "Doping only moves the Fermi level in the static crystal's bands, which is crude at 10²¹ per cm³. Phonon drag and polarons are left out, and whether the crystal can be so doped or so heated isn't calculated.", "The remaining notes are on the crystal's structure and ground state.", "r²SCAN puts Cu's and Ag's filled d levels too high, so such a compound's gap is typically 0.8 to 1.5 eV too narrow, and can close."], "caution": "Some of these results are doubtful; see the notes after them.", "values": {"net_doping_per_cm3": [1e+18, 1e+19, 1e+20, 1e+21], "seebeck_coefficient_microvolt_per_K": {"300 K": [-339, -156, -43, null], "600 K": [-428, -236, -82, null], "900 K": [-482, -287, -117, null]}, "seebeck_coefficient_with_scattering_by_density_of_states_microvolt_per_K": {"300 K": [-290, -118, -25, null], "600 K": [-379, -190, -51, null], "900 K": [-431, -238, -77, null]}, "seebeck_coefficient_by_axis_microvolt_per_K": {"a": {"300 K": [-338, -156, -42, null], "600 K": [-428, -235, -82, null], "900 K": [-481, -286, -116, null]}, "c": {"300 K": [-340, -157, -43, null], "600 K": [-430, -237, -84, null], "900 K": [-484, -288, -118, null]}}, "conductivity_over_relaxation_time_1e18_per_ohm_m_s": {"300 K": [0.093, 0.92, 8.5, null], "600 K": [0.09, 0.89, 8.4, null], "900 K": [0.087, 0.87, 8.2, null]}, "conductivity_over_relaxation_time_by_axis_1e18_per_ohm_m_s": {"a": {"300 K": [0.091, 0.9, 8.2, null], "600 K": [0.088, 0.87, 8.1, null], "900 K": [0.085, 0.85, 8.0, null]}, "c": {"300 K": [0.096, 0.95, 8.9, null], "600 K": [0.094, 0.93, 8.9, null], "900 K": [0.092, 0.91, 8.7, null]}}, "fermi_level_above_the_conduction_band_bottom_eV": {"300 K": [-0.04, 0.04, 0.25, null], "600 K": [-0.13, 0.01, 0.24, null], "900 K": [-0.24, -0.05, 0.22, null]}, "conductivity_mass_in_electron_masses": {"300 K": [0.3, 0.31, 0.33, null], "600 K": [0.31, 0.32, 0.34, null], "900 K": [0.32, 0.32, 0.34, null]}, "seebeck_mass_in_electron_masses": {"300 K": [0.3, 0.3, 0.31, null], "600 K": [0.3, 0.3, 0.31, null], "900 K": [0.3, 0.31, 0.31, null]}, "highest_power_factor_over_relaxation_time_1e10_W_per_m_K2_s": {"300 K": 2.3, "600 K": 6.3, "900 K": 11}, "doping_at_that_power_factor_per_cm3": {"300 K": 1e+19, "600 K": 4e+19, "900 K": 8e+19}, "seebeck_coefficient_at_that_power_factor_microvolt_per_K": {"300 K": -133, "600 K": -132, "900 K": -133}, "gap_of_these_bands_eV": 2.17}, "structure": {"cell": {"a": 4.899, "c": 17.199}, "sites": [["Ag", "6c", 0, 0, 0.1451], ["As", "6c", 0, 0, 0.3355], ["O", "18f", 0.0034, 0.3855, 0.9397]], "relaxed_in": "r²SCAN", "starting_structure": "a calculated one from the Materials Project"}, "ground_state": {"method": "r²SCAN", "program": "dft", "energy_above_hull_meV_per_atom": 0, "magnetic_order": "none"}, "notes_on_the_results": {"notes": ["The bands are r²SCAN's, corrected by a fit to HSE06's own levels at 44 k-points. Near the edges the fit misses a point that is left out of it by about 1 meV, on average.", "The bands have a gap of 2.17 eV, against a gap of 0.99 eV in r²SCAN with spin–orbit coupling.", "Within 0.3 eV of their bottom, the conduction bands have minima at Γ (one valley).", "A null Seebeck coefficient at one doping is where the Fermi level would lie over 0.5 eV beyond the gap, which wasn't calculated.", "The remaining notes are on the crystal's structure and ground state.", "Learned potentials relaxed some other structures of this formula and put them higher, and DFT didn't calculate them, so one may still be lower."]}, "run_times": {"this_property": ["r²SCAN+SOC single point with band energies, 6 runs (10 atoms, 81 k-points): from 5 s (bands at 28 k-points) to 14 s (bands at 119 k-points) on 16 vCPUs (AMD EPYC), summing to 54 s.", "Gaussian-process model of a hybrid's correction to the bands, 3 runs: 1 s each on 4 vCPUs, summing to 3 s.", "HSE06+SOC single point with band energies, 2 runs (10 atoms, 32 k-points, light settings): 41 s (bands at 20 k-points) and 1.9 min (bands at 16 k-points) on 16 vCPUs.", "BoltzTraP2, band interpolation and Boltzmann transport (10 atoms, 6 bands, 318 irreducible k-points): 6 s on 4 vCPUs (Intel Xeon).", "BoltzTraP2, band interpolation and search for valleys (10 atoms, 6 bands, 318 irreducible k-points): 3 s on 4 vCPUs (Intel Xeon).", "Together these used 57 vCPU-minutes."]}}